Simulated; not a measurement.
{"formula": "La3CuSiSe7", "space_group": "P6_3", "property": "point defect", "of": {"defect": "P on Si's site"}, "method": {"name": "r²SCAN+rVV10 supercell at one k-point, searched from several starting structures in PBEsol, corrected for its size, and set against HSE06's band edges", "program": "VASP 6.6.1, with our DFT code for the band edges and the permittivity, and pydefect 0.10.1 for the correction"}, "notes": ["Charges from +1 to −3 were calculated, in a supercell of 48 atoms whose images lie 10.7 Å apart. There, at one mean-value k-point, away from Γ, VASP relaxed 20 defect structures with PBEsol, and then, with r²SCAN+rVV10, the best at each charge that the defect held. A relaxation stops, often at its first step in the second functional, once it is predicted to gain under 4 meV more in the first or 8 meV in the second, and that gain is counted. One that runs out of steps may have up to 50 meV left. The size correction (after Kumagai and Oba) uses a static permittivity of 14.6 to 15.7 by axis.", "Only the nearest neighbours are listed, so longer bonds may be left out.", "The remaining notes are on the crystal's structure and ground state.", "r²SCAN+rVV10 puts Cu's and Ag's filled d levels too high, so such a compound's gap is typically 0.6 to 1.1 eV too narrow, and can close."], "caution": "Some of these results are doubtful; see the notes after them.", "structure": {"cell": {"a": 10.713, "c": 6.099}, "sites": [["La", "6c", 0.1281, 0.3565, 0], ["Cu", "2a", 0, 0, 0.4748], ["Si", "2b", "1/3", "2/3", 0.5874], ["Se", "2b", "1/3", "2/3", 0.2191], ["Se", "6c", 0.0899, 0.2516, 0.4855], ["Se", "6c", 0.1079, 0.5837, 0.7292]], "relaxed_in": "r²SCAN+rVV10", "starting_structure": "a calculated one from the Materials Project"}, "values": {"host_band_gap_eV": 2.27, "stable_charges": [1, -1], "further_charges_may_be_stable": true, "transition_levels": [{"charges": "+1/-1", "above_valence_band_eV": 1.51, "below_conduction_band_eV": 0.77}], "formation_energy_with_fermi_level_at_valence_band_top_eV": {"+1": -0.72, "-1": 2.3, "-2": 4.62, "-3": 7.13}, "formation_energy_with_fermi_level_in_mid_gap_eV": 0.42, "growth_for_these_energies": {"favours_the_defect": "most", "chemical_potentials_from_elements_at_0_K_eV": {"P": -0.14, "Si": -1.61}, "in_equilibrium_with": ["solid CuP₂ from the Materials Project", "solid LaSe₂ from the Materials Project", "solid CuP₂Se from OQMD", "solid Cu₃PSe₄ from the Materials Project"]}}, "ground_state": {"method": "r²SCAN+rVV10", "program": "our DFT code", "energy_above_hull_meV_per_atom": 0, "magnetic_order": "none"}, "notes_on_the_results": {"notes": ["Aligned by the mean electrostatic potential, HSE06's valence-band top lies 0.35 eV below r²SCAN+rVV10's, and its conduction-band bottom 0.16 eV above r²SCAN+rVV10's, whose gap is 1.77 eV with the supercell's settings. Unless it is said below, a deep level stays put while those edges move, so its depth changes by that edge's shift.", "The level (+1/−1) is where those two charges cross, but the charge 0 may be stable between them, since the search for a trapped electron found only one that has at most a quarter of its orbital on any one atom, and whose depth this method can't give. Such a carrier can still be a small polaron that one atom shares with its neighbours. By r²SCAN or r²SCAN+rVV10, with the self-interaction taken out, most that we examined had over two thirds of their orbital on seven atoms. The charge of −1 may not be stable at all, since the state at a charge of 0 may lie lower.", "At a charge of +1, it has 4 Se at 2.20 to 2.24 Å, where Si had 4 Se at 2.25 to 2.29 Å. At a charge of −1, it has 3 Se at 2.22 to 2.30 Å, where Si had 4 Se at 2.25 to 2.29 Å (of which 1 Se is now 3.87 Å away), and lies 1.4 Å off the site.", "At a charge of −3 it or the atoms near it can rearrange, but the best such structure that was found misses being stable by 0.29 eV where it comes nearest: it has 3 Se at 2.33 to 2.70 Å, where Si had 4 Se at 2.25 to 2.29 Å (of which 1 Se is now 3.50 Å away), and lies 1.0 Å off the site.", "Much of the conduction-band bottom lies on La, whose 4f levels r²SCAN+rVV10 misplaces, so the defect's levels are less sure than usual.", "These further numbers aren't settled. A state at a charge of 0 isn't counted, since a carrier might trap itself more deeply. If it is counted, then by r²SCAN+rVV10's own states, at +1, 0, −1, −2 and −3, the metastable (+1/0) lies 0.73 eV below the conduction-band bottom. At a charge of 0 the search for a trapped electron found one that is bound by 0.85 eV, but only 18% of it lies on its leading atom. The distortion that traps the electron costs 0.42 eV, so that its light would peak at 1.01 eV.", "With the Fermi level less than 0.72 eV above the valence-band top its energy is below zero, so it would form until it had pushed the Fermi level back."], "on_the_method": {"known_error": "Twenty donors' levels were 0.15 eV from measured ones on average, but the seven deeper than 0.1 eV were 0.4 off and the worst 1.4; formation energies were 0.5 eV off for Schottky and Frenkel pairs, nearly all in halides, and a like calculation of neutral oxygen vacancies was 0.8 eV off."}}, "run_times": {"this_property": ["Our DFT code, r²SCAN single point (24 atoms, 36 k-points): 43 s on 4 vCPUs (AMD EPYC).", "Our DFT code, r²SCAN single point (24 atoms, 96 k-points): 17 s on 16 vCPUs (AMD EPYC).", "Our DFT code, r²SCAN single point with band energies, 2 runs (24 atoms, 36 k-points): 35 s (bands at 37 k-points) and 36 s (bands at 27 k-points) on 16 vCPUs (AMD EPYC).", "Our DFT code, HSE06 single point with band energies (24 atoms, 36 k-points, bands at 3 k-points): 6.8 min on 32 vCPUs (AMD EPYC).", "Our DFT code, r²SCAN single point with band energies (24 atoms, 45 k-points, bands at 4 k-points): 44 s on 4 vCPUs (AMD EPYC).", "Our DFT code, r²SCAN DFPT Γ-point phonons, permittivity and Born charges with their ground state (24 atoms, 45 k-points, further k-points of its own for the field's response): 3.4 min on 16 vCPUs (AMD EPYC).", "pydefect, finite-size charge corrections, 24 runs: 2 to 4 s each on 4 vCPUs (AMD EPYC), summing to 57 s.", "Its runs, timed or not, include those on the perfect crystal, and any on an element, but not those behind its hull of competing phases."]}}